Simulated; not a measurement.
{"formula": "RbKRuCl6", "space_group": "P312", "property": "band gap", "method": {"name": "HSE06, without phonons or spin–orbit coupling", "program": "dft", "known_error": "In our one test on a magnet of a 4d or 5d metal HSE06's gap was about 2 eV wider than the measured one, and in 44 magnetic insulators of 3d metals it missed by 0.7 eV on average."}, "notes": ["Whether the gap is direct is judged in the zone of the magnetic cell, which is twice as large as the crystal's primitive cell and folds its bands.", "The remaining notes are on the crystal's structure and ground state.", "r²SCAN+rVV10 can choose the wrong magnetic order, or give one to a crystal that really has none."], "caution": "The crystal's structure or ground state is in some doubt; see the notes after the results.", "values": {"band_gap_eV": 1.88, "gap_type": "direct", "least_direct_gap_eV": 1.88}, "structure": {"cell": {"a": 7.314, "c": 6.184}, "sites": [["Rb", "1a", 0, 0, 0], ["K", "1d", "1/3", "2/3", 0.5], ["Ru", "1f", "2/3", "1/3", 0.5], ["Cl", "6l", 0.4077, 0.0728, 0.7206]], "relaxed_in": "r²SCAN+rVV10", "starting_structure": "a calculated one from the Alexandria database"}, "ground_state": {"method": "r²SCAN+rVV10", "program": "dft", "energy_above_hull_meV_per_atom": 115, "band_gap_eV": 0.5, "magnetic_order": "antiferromagnetic"}, "notes_on_the_results": {"notes": ["The remaining notes are on the crystal's structure and ground state.", "In its magnetic order, a distortion strains the crystal by up to 0.4% and shifts atoms by up to 0.03 Å, which is averaged out in the structure that is given.", "The ground state leaves out spin–orbit coupling, which is strong on Ru, and can change or remove the moments, and with them the order and any gap."]}, "run_times": {"this_property": ["HSE06 single point with band energies (18 atoms, 18 k-points, bands at 4 k-points, spin-polarised): 37 s on 32 vCPUs (AMD EPYC)."]}}